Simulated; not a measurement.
{"formula": "P4O7Se", "space_group": "P-1", "property": "relaxed structure and formation energy", "method": {"name": "r²SCAN+rVV10", "program": "dft", "known_error": "On crystals of molecules or chains in our tests, it missed measured formation enthalpies by 0.07 eV per atom and volumes by 3% on average. Its competing phases and elements may have used any of our builds. Put on one zero, their energies agreed within 0.13 meV per atom in nine of ten, but about one magnetic run in fifty ended in another state."}, "notes": ["The hull is built from a list of measured and predicted phases of these elements, in the same method. Most of those were relaxed by a learned potential and then loosely by DFT, which in a few left the potential's cell as it was.", "The cohesive energy is relative to free atoms, and not to free molecules.", "A label such as P1 counts that element's sites, in the structure's order.", "Our list of phases has no other structure of this formula, so none was compared.", "In a crystal of molecules, the gap in r²SCAN+rVV10 was typically 35 to 45% narrower than by G₀W₀ in our tests."], "structure": {"cell": {"a": 6.68, "b": 7.15, "c": 8.168, "alpha": 93.58, "beta": 104.96, "gamma": 94.52}, "sites": [["P", "2i", 0.1312, 0.2738, 0.2675], ["P", "2i", 0.2047, 0.0227, 0.8601], ["P", "2i", 0.2369, 0.7527, 0.6021], ["P", "2i", 0.2796, 0.6438, 0.9461], ["O", "2i", -0.0086, 0.7088, 0.5763], ["O", "2i", 0.0342, 0.0504, 0.192], ["O", "2i", 0.0259, 0.6166, 0.8742], ["O", "2i", 0.2538, 0.2202, 0.922], ["O", "2i", 0.2767, 0.9674, 0.6921], ["O", "2i", 0.3095, 0.8795, 0.9882], ["O", "2i", 0.3381, 0.6363, 0.7586], ["Se", "2i", 0.3462, 0.7189, 0.3934]], "relaxed_in": "r²SCAN+rVV10", "before_relaxation": {"source": "a calculated one from the Materials Project", "space_group": "P-1", "cell": {"a": 7.21, "b": 7.443, "c": 8.693, "alpha": 93.87, "beta": 103.89, "gamma": 95.23}, "sites": [["P", "2i", 0.1074, 0.2692, 0.2677], ["P", "2i", 0.2073, 0.0174, 0.8563], ["P", "2i", 0.2391, 0.7566, 0.6091], ["P", "2i", 0.2682, 0.6488, 0.932], ["O", "2i", 0.009, 0.7136, 0.5851], ["O", "2i", 0.0172, 0.0528, 0.1937], ["O", "2i", 0.0311, 0.6215, 0.8661], ["O", "2i", 0.2555, 0.2081, 0.9173], ["O", "2i", 0.2778, 0.9649, 0.697], ["O", "2i", 0.2997, 0.8767, 0.976], ["O", "2i", 0.3281, 0.6418, 0.7559], ["Se", "2i", 0.3434, 0.7226, 0.4117]]}}, "values": {"formation_energy_eV_per_atom": -1.679, "energy_above_hull_meV_per_atom": 101, "cohesive_energy_eV_per_atom": 4.75, "band_gap_eV": 3.82, "gap_is_direct": false, "least_direct_gap_eV": 3.9, "density_g_per_cm3": 2.79, "volume_Å3_per_atom": 15.6, "magnetic_order": "none", "dimensions_of_bonding": 0, "is_polar": false, "nearest_neighbours_Å": {"P–O": 1.45, "P–Se": 2.03}, "neighbours": {"P1 and P4": "3 O at 1.63 to 1.69 Å", "P2": "4 O (1 at 1.45, 2 at 1.58 and 1 at 1.60 Å)", "P3": "3 O (2 at 1.60 and 1 at 1.63 Å) and 1 Se at 2.03 Å", "O1, O2, O3, O5, O6 and O7": "2 P at 1.58 to 1.69 Å (122 to 131° apart)", "O4": "1 P at 1.45 Å", "Se": "1 P at 2.03 Å"}, "lowest_mixture_of_other_formulas": [{"formula": "P2O5", "space_group": "Pnma", "share_of_atoms": 0.817, "formation_energy_eV_per_atom": -2.163, "structure_is_from": "the Materials Project"}, {"formula": "PSe", "space_group": "P2_1/c", "share_of_atoms": 0.167, "formation_energy_eV_per_atom": -0.082, "structure_is_from": "the Materials Project"}, {"formula": "P", "share_of_atoms": 0.017}], "energy_above_that_mixture_meV_per_atom": 101}, "notes_on_the_results": {"notes": ["DFT reaches this structure both by itself and after a learned potential has taken the relaxation's first steps. No distortion of lower symmetry was looked for, except any that an order of spins or orbitals brings, so the crystal may be unstable against one.", "Through their 3 O, P1 and P4 each share corners with 3 P (P–O–P 124 to 131°). Through its 4 O, P2 shares corners with 3 P (P–O–P 122 to 125°). Through its 3 O and 1 Se, P3 shares corners with 3 P (P–O–P 122 to 126°).", "The strongest bonds, judged by their lengths, form separate P₄O₇Se groups, and the shortest contact between those is O–O at 2.80 Å.", "The formation energy is relative to black P (measured enthalpies usually start from red P or else from white P, which lies higher), O₂ molecules and trigonal Se.", "No moments survive from a start with parallel spins.", "The band gap is indirect, from the zone-boundary point k = (0.5, 0, −0.5) to the zone-boundary point k = (0, 0, 0.5). The least direct gap lies at the zone-boundary point k = (0.5, 0, −0.5). Here k is in the reciprocal axes of the conventional cell."]}, "run_times": {"relaxation_and_ground_state": ["The learned potential PET-MAD, first guess at the structure, which DFT may not use (24 atoms): 16 s on 4 vCPUs (Intel Xeon).", "r²SCAN+rVV10 single point, 2 runs (24 atoms, 24 k-points, spin-polarised): 26 s each on 4 vCPUs (Intel Xeon 6975P-C).", "r²SCAN+rVV10 relaxation, 3 runs (24 atoms): from 26 s (18 k-points, 10 steps) to 55 s (18 k-points, 7 steps) on 4 vCPUs (Intel Xeon), summing to 2.0 min.", "r²SCAN+rVV10 relaxation (24 atoms, 120 k-points, 2 steps): 18 s on 16 vCPUs (AMD EPYC).", "r²SCAN+rVV10 single point with band energies, 2 runs (24 atoms, 36 k-points): 11 s (bands at 37 k-points) and 15 s (bands at 105 k-points) on 16 vCPUs (AMD EPYC).", "Together these used 24 vCPU-minutes."]}}